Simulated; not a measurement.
{"material": "Nb₃Ga₂ on Ge(001)", "family": "metallic compounds on silicon and germanium", "design": {"semiconductor": "Ge", "face": "(001)", "contact": "Nb3Ga2"}, "name": "Nb₃Ga₂ on Ge(001)", "semiconductor": "Ge", "semiconductor_face": "(001)", "contact": "Nb3Ga2", "contact_structure": "relaxed from COD 1523839", "contact_space_group": "P4/mbm", "spin": "none, so any magnetic order is left out", "terminating_element": null, "segregated_element": null, "method": "Periodic cells of alternating semiconductor and contact, each with two interfaces and its own orientation of the contact, which takes the strain. The learned potential PET-MAD chose each cell's endings and arrangement. Our DFT code then relaxed all but the semiconductor's middle in r²SCAN (PAW, 480 eV). A barrier joins r²SCAN's Fermi level to the bulk's HSE06 band edges through the electrostatic potential in that middle, with spin–orbit coupling in the valence edge. It and the interface energy are means of the cell's two interfaces. The interface energy is against the bulk semiconductor and the strained contact, whose strain energy is the learned potential's, at the chemical potentials given, which are in the middle of any range that is left free, and against the pure element for any added atoms. That with no reservoir has each cell at the potentials that favour it least, of those that the two crystals allow. A relaxation has settled once its forces are under 0.12 eV/Å and the next step promises under 0.03 eV, or once they are under 0.35 eV/Å and two steps have gained under 0.03 eV.", "check_against_measurements": {"summary": "This method failed its comparison with measurements on such contacts. Against published barriers of 12 compound contacts on Si and Ge, half of them sputtered nitrides and most with one reading, it was 0.30 eV off (root mean square). The difference between two contacts was 0.36 eV off, which is worse than the 0.26 eV of predicting none, and had the right sign in only 7 of 18 pairs that differ by 0.2 eV or more. Three of the nitrides, including the worst miss, had an amorphous layer at the interface, which the calculation lacks, but it fails without them too. SiGe and interface energies are unchecked. So these values are this method's, and aren't known to be a real contact's.", "properties": {}}, "known_limit": "In the comparison with measurements, six of the seven contacts on Ge whose electron barriers were calculated under 0.35 eV measure 0.49 to 0.60 eV. So a low calculated electron barrier on Ge, or a high one for holes, is probably not a real contact's.", "notes": ["with one cell, the barrier is that of the arrangement found, and another search could give a different one", "every interface is clean and at 0 K; the search lets the outer 3 to 4 Å of each crystal mix, which for a reactive metal can take up most or all of the contact, as that may be only 11 Å thick", "the search is short and can miss the lowest arrangement, and the barriers have no image lowering or band bending", "the k-mesh is shifted to leave out the zone's centre, so states at a band's very edge aren't sampled; a negative barrier means that the Fermi level lies in the band, and its size is rough", "VASP supplied the band edges' small steps from the k-mesh to the true extrema, and the spin–orbit shift"], "electron_barrier_eV": 0.57, "hole_barrier_eV": 0.09, "hse06_band_gap_eV": 0.65, "interface_energy_J_per_m2": 1.16, "interface_energy_with_no_reservoir_J_per_m2": 1.22, "values_are": "means over the cells", "cells_without_a_result": 0, "barrier_standard_error_eV": 0.14, "barrier_standard_error_is": "from the 0.14 eV by which such a contact's cells usually scatter", "chemical_potentials_against_the_elements_eV": {"Ge": 0.0, "Nb": -0.37, "Ga": -0.56}, "cells": [{"contact_face": "(100)", "contact_strains_percent": [6.9, -6.8], "area_angstrom2": 96.6, "formula": "Ga34Ge95Nb53", "electron_barrier_eV": 0.57, "hole_barrier_eV": 0.09, "interface_energy_J_per_m2": 1.16, "k_mesh": [4, 2, 1], "largest_force_eV_per_angstrom": 0.071, "relaxation_settled": true, "thickest_mixed_layer_angstrom": 1.1, "contact_atoms": 87, "contact_atoms_over_3.6_angstrom_from_the_semiconductors": 55, "structure_from_the_learned_potential": {"lattice_angstrom": [[8.027, 0.0, 0.0], [0.0, 12.04, 0.0], [1.272, -1.72, 37.1]], "species": ["Nb", "Nb", "Nb", "Nb", "Ga", "Ga", "Ga", "Ga", "Nb", "Nb", "Nb", "Nb", "Ga", "Nb", "Ga", "Ga", "Ga", "Nb", "Nb", "Nb", "Ge", "Ge", "Ge", "Ge", "Ge", "Ge", "Ge", "Ge", "Ge", "Ge", "Ge", "Ge", "Ge", "Ge", "Ge", "Ge", "Ge", "Ge", "Ge", "Ge", "Ge", "Ge", "Ge", "Ge", "Ge", "Ge", "Ge", "Ge", "Ge", "Ge", "Ge", "Ge", "Ge", "Ge", "Ge", "Ge", "Ge", "Ge", "Ge", "Ge", "Ge", "Ge", "Ge", "Ge", "Ge", "Ge", "Ge", "Ge", "Ge", "Ge", "Ge", "Ge", "Ge", "Ge", "Ge", "Ge", "Ge", "Ge", "Ge", "Ge", "Ge", "Ge", "Ge", "Ge", "Ge", "Ge", "Ge", "Ge", "Ge", "Ge", "Ge", "Ge", "Ge", "Ge", "Ge", "Ge", "Ge", "Ge", "Ge", "Ge", "Ge", "Ge", "Ge", "Ge", "Ge", "Ge", "Ge", "Ge", "Ge", "Ge", "Nb", "Nb", "Ge", "Ge", "Ge", "Ga", "Ge", "Ge", "Nb", "Nb", "Nb", "Ga", "Nb", "Nb", "Nb", "Nb", "Ga", "Ga", "Ga", "Ga", "Nb", "Nb", "Nb", "Nb", "Ga", "Ga", "Ga", "Ga", "Nb", "Nb", "Nb", "Nb", "Nb", "Nb", "Nb", "Nb", "Ga", "Ga", "Ga", "Ga", "Nb", "Nb", "Nb", "Nb", "Ga", "Ga", "Ga", "Ga", "Nb", "Nb", "Nb", "Nb", "Nb", "Nb", "Nb", "Nb", "Ga", "Ga", "Ga", "Ga", "Nb", "Nb", "Nb", "Nb", "Ga", "Ga", "Ga", "Ga", "Nb", "Nb", "Nb", "Nb"], "cartesian_positions_angstrom": [[0.274, 4.73, -14.588], [6.386, 7.69, -14.52], [2.301, 1.754, -14.44], [4.346, 10.743, -14.416], [3.56, 8.294, -14.226], [1.507, 11.382, -14.197], [5.513, 5.286, -14.171], [7.486, 2.309, -14.147], [7.418, 10.068, -13.394], [1.325, 7.09, -13.378], [5.23, 1.192, -13.313], [3.275, 4.127, -13.316], [5.115, 8.889, -12.344], [2.152, 9.539, -12.332], [7.138, 5.92, -12.299], [0.881, 3.276, -12.306], [2.95, 0.037, -12.266], [4.089, 6.494, -12.251], [0.1, 0.625, -12.132], [6.05, 3.514, -12.163], [5.734, 11.224, -11.762], [7.77, 8.208, -11.42], [3.75, 2.276, -11.376], [2.276, 4.966, -10.992], [2.187, 7.426, -10.656], [0.171, 10.551, -10.558], [6.359, 1.691, -10.252], [5.57, 5.971, -10.144], [1.705, 1.686, -10.048], [2.67, 10.137, -9.72], [5.222, 10.094, -9.615], [6.06, 3.924, -8.821], [1.973, 3.833, -8.751], [6.018, 7.944, -8.642], [5.938, 0.066, -8.392], [2.083, 0.014, -8.341], [2.089, 8.156, -8.347], [4.028, 3.949, -7.296], [8.02, 4.062, -7.269], [7.998, 8.056, -7.149], [4.113, 7.925, -7.037], [8.021, 12.043, -7.07], [4.017, 0.098, -6.909], [4.014, 2.115, -5.631], [4.023, 5.907, -5.704], [4.032, 10.004, -5.665], [-0.002, 2.067, -5.725], [-0.006, 6.031, -5.731], [-0.016, 10.03, -5.672], [6.02, 10.033, -4.257], [6.02, 2.007, -4.257], [6.02, 6.02, -4.257], [2.007, 10.033, -4.257], [2.007, 2.007, -4.257], [2.007, 6.02, -4.257], [6.02, 12.04, -2.838], [6.02, 4.013, -2.838], [6.02, 8.027, -2.838], [2.007, 12.04, -2.838], [2.007, 4.013, -2.838], [2.007, 8.027, -2.838], [0.0, 8.027, -1.419], [0.0, 0.0, -1.419], [0.0, 4.013, -1.419], [4.013, 8.027, -1.419], [4.013, 0.0, -1.419], [4.013, 4.013, -1.419], [0.0, 10.033, 0.0], [0.0, 2.007, 0.0], [0.0, 6.02, 0.0], [4.013, 10.033, 0.0], [4.013, 2.007, 0.0], [4.013, 6.02, 0.0], [2.007, 6.02, 1.419], [2.007, 10.033, 1.419], [2.007, 2.007, 1.419], [6.02, 6.02, 1.419], [6.02, 10.033, 1.419], [6.02, 2.007, 1.419], [2.007, 8.027, 2.838], [2.007, 12.04, 2.838], [2.007, 4.013, 2.838], [6.02, 8.027, 2.838], [6.02, 12.04, 2.838], [6.02, 4.013, 2.838], [4.013, 4.013, 4.257], [4.013, 8.027, 4.257], [4.013, 0.0, 4.257], [8.027, 4.013, 4.257], [8.027, 8.027, 4.257], [8.027, 0.0, 4.257], [3.978, 5.985, 5.629], [4.066, 10.054, 5.643], [4.032, 2.03, 5.733], [8.002, 6.053, 5.664], [8.014, 10.007, 5.704], [7.951, 1.991, 5.78], [2.072, 9.942, 7.011], [5.964, 6.088, 7.047], [1.977, 5.951, 7.063], [1.996, 1.845, 7.159], [5.992, 10.181, 7.173], [5.928, 2.042, 7.391], [2.538, 7.953, 8.392], [5.257, 8.017, 8.411], [1.78, 3.947, 8.517], [2.404, 11.829, 8.561], [5.928, 4.245, 8.624], [4.944, 0.368, 9.158], [7.802, 0.548, 9.583], [6.567, 10.276, 9.754], [3.985, 2.909, 9.866], [0.609, 8.486, 10.186], [2.815, 5.342, 10.37], [-0.016, 4.45, 10.317], [6.312, 7.426, 10.615], [4.157, 10.281, 10.765], [2.328, 1.26, 10.849], [3.442, 7.86, 10.945], [1.562, 10.882, 11.143], [5.394, 5.02, 11.203], [-0.086, 2.148, 11.546], [0.468, 6.324, 12.092], [4.41, 0.318, 12.258], [2.444, 3.37, 12.342], [6.346, 9.389, 12.401], [7.285, 11.833, 12.27], [5.276, 2.782, 12.355], [1.366, 8.765, 12.587], [3.298, 5.909, 12.703], [5.566, 6.97, 13.362], [7.482, 4.038, 13.305], [1.58, 0.853, 13.403], [3.555, 9.962, 13.415], [7.812, 8.038, 14.247], [1.664, 5.12, 14.273], [5.785, 11.17, 14.268], [3.814, 2.064, 14.247], [4.633, 4.486, 14.547], [6.673, 1.521, 14.43], [2.589, 7.521, 14.66], [0.559, 10.504, 14.542], [7.592, 6.003, 15.705], [1.636, 2.988, 15.653], [5.622, 9.027, 15.642], [3.622, 12.038, 15.684], [4.776, 6.589, 15.973], [6.8, 3.554, 15.94], [2.74, 9.644, 16.0], [0.751, 0.567, 15.965], [0.514, 8.475, 16.85], [2.538, 5.449, 16.843], [6.547, 11.483, 16.841], [4.55, 2.439, 16.832], [6.3, 7.343, 17.718], [0.308, 4.299, 17.707], [4.325, 10.332, 17.72], [2.304, 1.309, 17.715], [5.491, 4.892, 18.003], [7.474, 1.881, 18.008], [3.456, 7.918, 18.016], [1.445, 10.932, 18.038], [0.448, 6.406, 19.112], [2.469, 3.397, 19.126], [6.47, 9.417, 19.154], [4.461, 0.381, 19.142], [3.33, 5.82, 19.417], [5.317, 2.802, 19.426], [1.299, 8.83, 19.445], [7.307, 11.841, 19.45], [5.556, 6.958, 20.303], [7.555, 3.948, 20.313], [3.531, 9.984, 20.31], [1.52, 0.945, 20.326], [7.774, 8.093, 21.186], [1.782, 5.115, 21.148], [5.749, 11.104, 21.211], [3.763, 2.078, 21.179], [4.632, 4.496, 21.452], [6.616, 1.497, 21.467], [2.658, 7.532, 21.476], [0.604, 10.531, 21.49]]}, "structure_relaxed_in_r2scan": {"lattice_angstrom": [[8.027, 0.0, 0.0], [0.0, 12.04, 0.0], [1.238, -1.708, 37.136]], "species": ["Nb", "Nb", "Nb", "Nb", "Ga", "Ga", "Ga", "Ga", "Nb", "Nb", "Nb", "Nb", "Ga", "Nb", "Ga", "Ga", "Ga", "Nb", "Nb", "Nb", "Ge", "Ge", "Ge", "Ge", "Ge", "Ge", "Ge", "Ge", "Ge", "Ge", "Ge", "Ge", "Ge", "Ge", "Ge", "Ge", "Ge", "Ge", "Ge", "Ge", "Ge", "Ge", "Ge", "Ge", "Ge", "Ge", "Ge", "Ge", "Ge", "Ge", "Ge", "Ge", "Ge", "Ge", "Ge", "Ge", "Ge", "Ge", "Ge", "Ge", "Ge", "Ge", "Ge", "Ge", "Ge", "Ge", "Ge", "Ge", "Ge", "Ge", "Ge", "Ge", "Ge", "Ge", "Ge", "Ge", "Ge", "Ge", "Ge", "Ge", "Ge", "Ge", "Ge", "Ge", "Ge", "Ge", "Ge", "Ge", "Ge", "Ge", "Ge", "Ge", "Ge", "Ge", "Ge", "Ge", "Ge", "Ge", "Ge", "Ge", "Ge", "Ge", "Ge", "Ge", "Ge", "Ge", "Ge", "Ge", "Ge", "Ge", "Nb", "Nb", "Ge", "Ge", "Ge", "Ga", "Ge", "Ge", "Nb", "Nb", "Nb", "Ga", "Nb", "Nb", "Nb", "Nb", "Ga", "Ga", "Ga", "Ga", "Nb", "Nb", "Nb", "Nb", "Ga", "Ga", "Ga", "Ga", "Nb", "Nb", "Nb", "Nb", "Nb", "Nb", "Nb", "Nb", "Ga", "Ga", "Ga", "Ga", "Nb", "Nb", "Nb", "Nb", "Ga", "Ga", "Ga", "Ga", "Nb", "Nb", "Nb", "Nb", "Nb", "Nb", "Nb", "Nb", "Ga", "Ga", "Ga", "Ga", "Nb", "Nb", "Nb", "Nb", "Ga", "Ga", "Ga", "Ga", "Nb", "Nb", "Nb", "Nb"], "cartesian_positions_angstrom": [[0.307, 4.713, -14.606], [6.45, 7.69, -14.511], [2.347, 1.738, -14.418], [4.42, 10.727, -14.428], [3.621, 8.292, -14.254], [1.588, 11.359, -14.174], [5.568, 5.297, -14.168], [7.53, 2.284, -14.155], [7.437, 10.098, -13.448], [1.39, 7.069, -13.414], [5.26, 1.205, -13.294], [3.303, 4.144, -13.321], [5.172, 8.867, -12.345], [2.227, 9.488, -12.307], [7.236, 5.875, -12.258], [0.905, 3.258, -12.328], [3.048, -0.039, -12.258], [4.097, 6.503, -12.273], [0.112, 0.624, -12.112], [6.08, 3.534, -12.164], [5.721, 11.209, -11.782], [7.816, 8.192, -11.578], [3.664, 2.261, -11.445], [2.273, 4.956, -10.995], [2.23, 7.389, -10.632], [0.148, 10.471, -10.57], [6.421, 1.696, -10.246], [5.599, 6.016, -10.16], [1.657, 1.69, -10.042], [2.673, 10.157, -9.668], [5.223, 10.144, -9.589], [6.024, 3.94, -8.816], [1.92, 3.823, -8.754], [5.985, 7.962, -8.614], [5.941, 0.104, -8.378], [2.093, 0.054, -8.331], [2.05, 8.181, -8.345], [3.985, 3.932, -7.309], [7.988, 4.055, -7.256], [7.966, 8.054, -7.127], [4.079, 7.908, -7.034], [8.026, 12.053, -7.066], [4.023, 0.089, -6.89], [4.01, 2.11, -5.623], [4.022, 5.891, -5.702], [4.027, 9.99, -5.664], [-0.003, 2.064, -5.719], [-0.016, 6.022, -5.723], [-0.015, 10.039, -5.67], [6.02, 10.033, -4.257], [6.02, 2.007, -4.257], [6.02, 6.02, -4.257], [2.007, 10.033, -4.257], [2.007, 2.007, -4.257], [2.007, 6.02, -4.257], [6.02, 12.04, -2.838], [6.02, 4.013, -2.838], [6.02, 8.027, -2.838], [2.007, 12.04, -2.838], [2.007, 4.013, -2.838], [2.007, 8.027, -2.838], [0.0, 8.027, -1.419], [0.0, 0.0, -1.419], [0.0, 4.013, -1.419], [4.013, 8.027, -1.419], [4.013, 0.0, -1.419], [4.013, 4.013, -1.419], [0.0, 10.033, 0.0], [0.0, 2.007, 0.0], [0.0, 6.02, 0.0], [4.013, 10.033, 0.0], [4.013, 2.007, 0.0], [4.013, 6.02, 0.0], [2.007, 6.02, 1.419], [2.007, 10.033, 1.419], [2.007, 2.007, 1.419], [6.02, 6.02, 1.419], [6.02, 10.033, 1.419], [6.02, 2.007, 1.419], [2.007, 8.027, 2.838], [2.007, 12.04, 2.838], [2.007, 4.013, 2.838], [6.02, 8.027, 2.838], [6.02, 12.04, 2.838], [6.02, 4.013, 2.838], [4.013, 4.013, 4.257], [4.013, 8.027, 4.257], [4.013, 0.0, 4.257], [8.027, 4.013, 4.257], [8.027, 8.027, 4.257], [8.027, 0.0, 4.257], [3.98, 5.986, 5.631], [4.034, 10.05, 5.644], [3.992, 2.029, 5.726], [8.012, 6.057, 5.667], [8.0, 10.019, 5.716], [7.928, 1.991, 5.735], [2.058, 9.942, 7.044], [5.973, 6.108, 7.04], [1.985, 5.956, 7.068], [1.931, 1.836, 7.137], [5.952, 10.189, 7.188], [5.92, 2.069, 7.322], [2.607, 7.942, 8.391], [5.229, 8.03, 8.432], [1.795, 3.943, 8.51], [2.473, 11.837, 8.562], [5.823, 4.26, 8.572], [5.02, 0.376, 9.07], [7.864, 0.523, 9.557], [6.643, 10.247, 9.749], [3.996, 2.887, 9.926], [0.647, 8.498, 10.234], [2.783, 5.305, 10.42], [-0.056, 4.511, 10.24], [6.346, 7.447, 10.608], [4.217, 10.241, 10.75], [2.362, 1.274, 10.891], [3.411, 7.834, 10.946], [1.59, 10.899, 11.139], [5.396, 5.044, 11.2], [-0.037, 2.157, 11.479], [0.503, 6.311, 12.116], [4.442, 0.319, 12.235], [2.492, 3.392, 12.396], [6.414, 9.393, 12.396], [7.327, 11.843, 12.298], [5.346, 2.768, 12.32], [1.381, 8.784, 12.601], [3.315, 5.917, 12.718], [5.581, 6.99, 13.383], [7.536, 4.017, 13.295], [1.604, 0.876, 13.441], [3.565, 9.991, 13.414], [7.83, 8.053, 14.278], [1.701, 5.131, 14.324], [5.808, 11.17, 14.282], [3.877, 2.067, 14.256], [4.678, 4.502, 14.527], [6.724, 1.526, 14.392], [2.63, 7.532, 14.651], [0.597, 10.526, 14.543], [7.625, 6.002, 15.717], [1.698, 2.984, 15.674], [5.656, 9.028, 15.671], [3.669, 12.044, 15.701], [4.785, 6.597, 15.986], [6.818, 3.55, 15.941], [2.759, 9.655, 16.01], [0.762, 0.585, 15.992], [0.541, 8.462, 16.874], [2.558, 5.446, 16.874], [6.575, 11.469, 16.867], [4.562, 2.445, 16.857], [6.326, 7.326, 17.74], [0.321, 4.289, 17.725], [4.346, 10.323, 17.745], [2.334, 1.285, 17.746], [5.487, 4.879, 18.001], [7.473, 1.876, 18.029], [3.46, 7.912, 18.033], [1.442, 10.92, 18.053], [0.45, 6.399, 19.144], [2.459, 3.387, 19.154], [6.474, 9.411, 19.185], [4.469, 0.371, 19.19], [3.353, 5.801, 19.44], [5.338, 2.79, 19.453], [1.325, 8.816, 19.468], [7.321, 11.833, 19.485], [5.563, 6.95, 20.318], [7.57, 3.94, 20.335], [3.545, 9.98, 20.342], [1.529, 0.941, 20.354], [7.771, 8.098, 21.194], [1.788, 5.125, 21.17], [5.757, 11.109, 21.254], [3.767, 2.076, 21.212], [4.653, 4.488, 21.482], [6.645, 1.496, 21.52], [2.703, 7.534, 21.51], [0.67, 10.513, 21.521]]}}], "notes_on_the_results": {"notes": ["the search could add or remove atoms at the chemical potentials given, as if from a reservoir, and the interface energy includes what that gained; had the two crystals been their only source, with pure elements left over, the same cells would give 1.22 J/m², or less if those elements reacted in turn"]}, "run_times": ["structure search with the learned potential PET-MAD (182 atoms): 822 s on 16 vCPUs (AMD EPYC).", "r²SCAN relaxation in our DFT code (182 atoms): 164 s on 60 vCPUs (AMD EPYC).", "r²SCAN single point in our DFT code (182 atoms): 236 s on 60 vCPUs (AMD EPYC)."]}